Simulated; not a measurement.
{"formula": "Li2Cr2TiS6", "space_group": "C2/m", "property": "orbital make-up of the electronic states", "method": {"name": "r²SCAN, with Löwdin's projections of the states", "program": "our DFT code", "known_error": "In our tests on 61 crystals, our DFT code and VASP agreed within 0.05 eV on a centre and 1 point on a share nine times in ten, but another choice of orbitals often changes a share by 10 to 60% of itself, and typically moves a centre by 0.1 eV, or by 0.3 for an early metal's d and 0.7 for a metal's p."}, "notes": ["Our DFT code projects the states on free atoms' orbitals, made orthogonal by Löwdin's method, and our own script averages over energy, so counts and shares are approximate.", "A shell's centre is the mean energy of the middle 80% of its filled states, over all its element's atoms, and its marks are the means around their 10% and 90% points. Its count includes its share of the bonds, so a formally empty shell has one too.", "Energies are from the valence-band top, and states are counted down to −17 eV. A shell may have gaps between its marks, so its centre is a mean and needn't be a level. Weight in a distant band can pull a mark far out, and the centre too.", "The shares of the highest filled and the lowest empty state are means over any states that are degenerate with them. Those within 0.3 eV can differ, since a flatter band nearby can outweigh that state.", "The rest of the states lies in shells that aren't named, such as most elements' outer s, or in no orbital, as between the atoms. Most metals' empty p shells aren't projected on, so their neighbours' counts and shares take in part of that weight.", "The remaining notes are on the crystal's structure and ground state.", "r²SCAN can choose the wrong magnetic order, or give one to a crystal that really has none."], "caution": "The crystal's structure or ground state is in some doubt; see the notes after the results.", "values": {"filled_shells": {"Cr 3d": {"electrons_per_atom": 4.7, "centre_eV": -2.17, "lower_mark_eV": -5.4, "upper_mark_eV": -0.6}, "Ti 3d": {"electrons_per_atom": 2.5, "centre_eV": null, "lower_mark_eV": null, "upper_mark_eV": -1.4}, "S 3p": {"electrons_per_atom": 4.8, "centre_eV": -2.86, "lower_mark_eV": -4.7, "upper_mark_eV": -0.9}}, "shares_within_0.3_eV_of_the_valence_band_top_percent": {"S 3p": 79, "Cr 3d": 17, "Ti 3d": 2, "the rest": 2}, "shares_within_0.3_eV_of_the_conduction_band_bottom_percent": {"Ti 3d": 72, "Cr 3d": 12, "S 3p": 11, "the rest": 4}, "shares_of_the_highest_filled_state_percent": {"S 3p": 99, "the rest": 1}, "shares_of_the_lowest_empty_state_percent": {"Ti 3d": 72, "Cr 3d": 14, "S 3p": 7, "the rest": 6}}, "structure": {"cell": {"a": 6.012, "b": 10.333, "c": 6.418, "beta": 108.09}, "sites": [["Li", "4g", 0, 0.1666, 0], ["Cr", "4h", 0, 0.3349, 0.5], ["Ti", "2c", 0, 0, 0.5], ["S", "4i", 0.2572, 0, 0.2733], ["S", "8j", 0.2419, 0.1693, 0.7229]], "relaxed_in": "r²SCAN", "starting_structure": "a calculated one from the Alexandria database"}, "ground_state": {"method": "r²SCAN", "program": "our DFT code", "energy_above_hull_meV_per_atom": 7, "magnetic_order": "antiferromagnetic"}, "notes_on_the_results": {"notes": ["Part of Ti 3d lies far down, among the s bands, which pull its lower mark down to −8.0 eV, and can pull its centre too, which comes out at −3.19 eV, so neither is given as a value.", "The remaining notes are on the crystal's structure and ground state.", "Without a U, the gap in r²SCAN of a compound with moments on an open d shell can be several times too narrow."]}, "run_times": {"this_property": ["Our DFT code, r²SCAN single point with density of states (22 atoms, 60 k-points, 540-point k-mesh for the density of states, spin-polarised): 2.4 min on 16 vCPUs (Intel Xeon)."]}}